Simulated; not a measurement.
{"formula": "NaYBr4", "space_group": "P2/m", "property": "one free layer's structure and bands, and the energy to peel it off the crystal", "method": {"name": "r²SCAN+rVV10, with HSE06 for the gap that is marked so", "program": "dft", "known_error": "In our tests its exfoliation energies lay within the wide scatter of measurements for three crystals and 35% under the one measurement for a fourth, the gaps of 11 monolayers were on average a fifth narrower than tunnelling spectra give on a substrate (which itself narrows them), and the ionisation energies of three dichalcogenides were within 0.15 eV of the usual values on a substrate, so that with the narrow gaps their affinities came out 0.4 to 0.6 eV too large, while wide-gap BN's ionisation energy was 1.5 eV too small. Those tests were all without HSE06."}, "notes": ["X lies along the layer's a, and Y along its b.", "The layer's values leave out spin–orbit coupling.", "The shortest contact between the crystal's layers is Br–Br.", "The layer was relaxed with about 14 Å of vacuum between its images, keeping its symmetry, and wasn't tested for distortions or unstable vibrations. Its cell is converged to about 0.3% by its stress, with any steps made between relaxations in fixed cells.", "The space group and the ground state are the bulk crystal's, as are the sizes of the errors in the later notes, though their warnings about the method hold for the layer too.", "The remaining notes are on the crystal's structure and ground state.", "The gap of a halide in r²SCAN+rVV10 is typically 25 to 35% too narrow, by our tests."], "caution": "Some of these results are doubtful; see the notes after them.", "values": {"exfoliation_energy_meV_per_Å2": 10.3, "exfoliation_energy_meV_per_atom": 52, "layer_band_gap_eV": 3.85, "layer_gap_is_direct": null, "layer_least_direct_gap_eV": 3.86, "layer_least_direct_gap_at": "Γ", "layer_band_gap_hse06_eV": 4.6, "layer_ionisation_energy_eV": 7.64, "layer_electron_affinity_eV": 3.79, "layer_magnetic_order": "none", "layer_thickness_between_outermost_nuclei_Å": 3.21, "layer_strain_when_freed_percent": {"least": 0.0, "greatest": 0.5}, "layer_spacing_in_the_crystal_Å": 6.26, "shortest_contact_between_layers_Å": 3.85}, "structure": {"free_layer": {"layer_group_in_its_standard_setting": "p2/m11", "cell": {"a": 4.153, "b": 7.288, "gamma": 90.0}, "columns": ["element", "x", "y", "height_Å"], "atoms": [["Na", 0.0, 0.0, 0.0], ["Y", 0.5, 0.5, 0.0], ["Br", 0.0, 0.649, -1.606], ["Br", 0.5, 0.186, -1.511], ["Br", 0.5, 0.814, 1.511], ["Br", 0.0, 0.351, 1.606]], "relaxed_in": "r²SCAN+rVV10"}, "bulk_crystal": {"cell": {"a": 6.265, "b": 4.152, "c": 7.248, "beta": 90.91}, "sites": [["Na", "1a", 0, 0, 0], ["Y", "1f", 0, 0.5, 0.5], ["Br", "2m", 0.2536, 0, 0.6553], ["Br", "2n", 0.2449, 0.5, 0.1884]], "relaxed_in": "r²SCAN+rVV10", "starting_structure": "a calculated one from the Alexandria database"}}, "ground_state": {"method": "r²SCAN+rVV10", "program": "dft", "energy_above_hull_meV_per_atom": 15, "magnetic_order": "none"}, "notes_on_the_results": {"notes": ["The layer's gap comes out indirect, with its valence top at Y and its conduction bottom at Γ, but by under 0.1 eV, too little for the method to settle.", "In HSE06, by the DFT code, at the same positions and without spin–orbit coupling, the layer's gap is 4.60 eV, direct or nearly so. The crystal's gap in HSE06 is 4.40 eV."]}, "run_times": {"this_property": ["r²SCAN+rVV10 single point, 9 runs (6 atoms): from 9 s (120 k-points) to 13 s (24 k-points, cell with vacuum) on 4 vCPUs (Intel Xeon), summing to 1.7 min.", "r²SCAN+rVV10 relaxation in a fixed cell, 4 runs (6 atoms, 24 k-points, cell with vacuum): from 17 s to 23 s (both of those: 5 steps) on 4 vCPUs (Intel Xeon), summing to 81 s.", "r²SCAN+rVV10 single point with band energies, 2 runs (6 atoms, 24 k-points, cell with vacuum): 8 s (bands at 51 k-points) and 8 s (bands at 50 k-points) on 16 vCPUs (Intel Xeon).", "HSE06 single point with band energies, 2 runs (6 atoms): 5 s (45 k-points, bands at 1 k-point) and 8 s (15 k-points, bands at 4 k-points, cell with vacuum) on 16 vCPUs (AMD EPYC).", "Together these used 20 vCPU-minutes."]}}